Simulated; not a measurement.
{"formula": "NiTiAsO6", "space_group": "P-31c", "property": "magnetic ordering temperature, exchange couplings and magnons", "method": {"name": "r²SCAN+U (U = 2.4 eV on Ni and 1.4 eV on Ti) fit to collinear orders' energies, with a classical Monte Carlo", "program": "The DFT code and UppASD 6.0.2", "known_error": "On oxides and fluorides with a U it was mostly too low, and came within a quarter of the measured ordering temperature for 7 of 9 in our first test but only 1 of 11 in a second, where it gave 0.1 to 2 times the measured one, and it was far too high for a ferromagnetic iodide."}, "notes": ["These values belong to the calculated collinear order, which may well not be the real one, and another order would have others.", "The couplings are from the energies of collinear orders, with the relaxed crystal held. 11 runs were made, in cells of up to 36 atoms. The k-meshes have 48 to 144 points. The order's distortion, which is averaged out of the structure, is left out of these runs too. It lowers the calculated order, so the model can understate that order's stability and its ordering temperature.", "The Curie–Weiss temperature is much rougher than an ordering temperature, and can have the wrong sign where couplings compete.", "With the same couplings, quantum spins S would have mean-field and Curie–Weiss temperatures (S + 1)/S times as large as these classical ones.", "With a U the couplings and magnons may still be too strong. Classical spins order too low, which can hide that in the temperature.", "The remaining notes are on the crystal's structure and ground state.", "In our tests on oxides, the gap in r²SCAN with a U missed measured ones by 0.5 eV on average, and was about as often too wide as too narrow.", "r²SCAN+U can choose the wrong magnetic order, or give one to a crystal that really has none."], "caution": "Some of these results are doubtful; see the notes after them.", "structure": {"cell": {"a": 4.959, "c": 8.515}, "sites": [["Ni", "2b", 0, 0, 0], ["Ti", "2c", "1/3", "2/3", 0.25], ["As", "2d", "2/3", "1/3", 0.25], ["O", "12i", 0.0194, 0.3619, 0.6326]], "relaxed_in": "r²SCAN+U (U = 2.4 eV on Ni and 1.4 eV on Ti)", "starting_structure": "a calculated one from the Alexandria database"}, "values": {"neel_temperature_K": null}, "ground_state": {"method": "r²SCAN+U", "program": "dft", "energy_above_hull_meV_per_atom": 169, "magnetic_order": "antiferromagnetic", "kind_of_order_is_decided_in_this_method": false}, "notes_on_the_results": {"notes": ["The fit is too poor for any of the figures below to be given as a value. Such a misfit comes from couplings of more than two spins, from orbitals that are filled differently in different orders, or from longer couplings than could be fitted.", "They are fitted to E = −Σ J e·e over pairs of unit vectors, so a positive J favours parallel spins. There are 4 couplings, out to 8.5 Å, which take in those of longer bonds. Of the couplings, 3 are too small to tell from none, and taken as none. The fit has no separate term for one bond within that reach, at 6.54 Å, so its coupling is either missing or taken in by others. The fit misses the energies by 19 meV per spin, where those energies span 87 meV per spin. The spins are Ni 3.1 μB, by the orders' net moments.", "The chief couplings in meV, each with the first atom's number of such neighbours and how their spins lie: Ni–Ni +11.8 (6 at 4.96 Å, 67% opposed).", "All of one atom's couplings add up to: Ni −23.6 meV. In such a sum each counts as positive where it favours this order. In the model, parallel spins lie 47 meV per spin below this order, with the structure held.", "Cooled in UppASD, the model ends in a spiral or canted state, 47 meV per spin below this order. In that state the Ni–Ni pairs at 4.96 Å that are opposed in this order have a mean cosine of +1.00.", "In a classical Monte Carlo (UppASD) the cooled state orders at 130 K, against 274 K in mean field. That state isn't the collinear order that was calculated. In one direction its order has next to no stiffness, since its layers or chains are hardly coupled or since couplings cancel, and a lone layer or chain of such spins never quite orders. So the Monte Carlo's figure is only an estimate: the temperature at which the order spreads across the finite sample that was simulated, or across one of its layers. Whether and where the real crystal orders would depend on its anisotropy and on quantum fluctuations, which are left out. The Curie–Weiss temperature is +274 K for these classical spins.", "The remaining notes are on the crystal's structure and ground state.", "The magnetic order is undecided, since the runs disagree on how the lowest states rank.", "In its magnetic order, a distortion strains the crystal by up to 2.2% and shifts atoms by up to 0.07 Å, which is averaged out in the structure that is given."]}, "run_times": {"this_property": ["r²SCAN+U single point, 10 runs (spin-polarised): from 18 s (18 atoms, 144 k-points) to 54 s (36 atoms, 75 k-points) on 16 vCPUs (AMD EPYC), summing to 5.6 min.", "r²SCAN+U single point (18 atoms, 144 k-points, spin-polarised): 51 s on 4 vCPUs (AMD EPYC).", "UppASD, classical Heisenberg Monte Carlo temperature scan with the model's ground state (4 spins and 12 couplings per cell, supercells of some thousands of spins): 50 s on 16 vCPUs (AMD EPYC).", "Together these used 1.8 vCPU-hours."]}}